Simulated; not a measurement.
{"molecule": "HfH2", "what": "How hafnium dihydride ionises, takes up an electron and breaks into ions, in the gas", "formula": "H2Hf", "about": "Each species is calculated as one molecule in vacuum, in its lowest form found. Molecules are chosen to fill series, and some have never been made.", "series": ["The ions of MH2, in the gas", "The ions of HfHX, in the gas", "The ions of HfX2, in the gas", "The ions of HfCpₙH2, in the gas", "The ions of HfCp₂₋ₙHₙ, in the gas", "The ions of HfHₙ, in the gas", "The ions of HfH2Fₙ, in the gas", "The ions of HfH₂₋ₙFₙ, in the gas", "The ions of HfH2Clₙ, in the gas", "The ions of HfH₂₋ₙClₙ, in the gas", "The ions of HfH₂₋ₙ(NMe2)ₙ, in the gas", "Ions by the loss of H from MH2, in the gas", "Ions by the loss of H from HfHX, in the gas", "Ions by the loss of X from HfHX, in the gas", "Ions by the loss of X from HfX2, in the gas", "Ions by the loss of H from HfCpₙH2, in the gas", "Ions by the loss of H from HfHₙ, in the gas", "Ions by the loss of H from HfH2Fₙ, in the gas", "Ions by the loss of H from HfH2Clₙ, in the gas"], "method": {"program": "PySCF 2.15.1, with density fitting. Our own code converges most of its orbitals, by direct minimisation, moves the atoms, and does some of its sums in a faster order.", "structures": "Relaxed in ωB97X-D3(BJ) and def2-TZVP (def2-SVP on C and H past 12 atoms), with core potentials beyond Kr, and with diffuse s and p functions for an anion. Differences of its forces gave the harmonic vibrations. Hirshfeld's charges and spins rest on spherical, spin-restricted Hartree–Fock atoms in their ground configurations, with fractional fillings.", "search": "A neutral's shapes, conformers and spins were searched with the learned potential OrbMol-v2, and then with DFT. Each ion was relaxed in its likely spins, first in def2-SVP, from the neutral's structure, from forms that the potential proposed and, with up to 8 atoms, from stretched and bent ones. It's the lowest form that any start reached, even if its bonds changed. Other isomers weren't searched for, and may lie lower.", "energies": "Differences of single points on those structures, with all electrons and scalar relativity (X2C), in x2c-TZVPPall with diffuse s, p and d functions (on H, x2c-TZVPall with a diffuse s). Each electronic state is the lowest found in ωB97X-D3(BJ), and the other methods start from it. Open shells are unrestricted, and so is a singlet where that was found to lower it. The main method is ωB97M-V, whose VV10 term is added after convergence, and B2GP-PLYP is a double hybrid. Each species has the spin that is lowest in ωB97M-V, unless all three other functionals put another lower. PBE0, and r²SCAN more so, tend to spread a hole or an extra electron too widely, which makes such ions too stable. An anion counts only if it holds its electron, in ωB97M-V and at its own structure, since the energy of one that doesn't depends on the basis.", "CCSD(T)": "On BHandHLYP's determinant of the same state, in x2c-QZVPPall with diffuse s to f functions (on H, x2c-TZVPPall with diffuse s and p). The empty orbitals are cut to the natural ones with fillings over about 10⁻⁴, and MP2 adds the rest. The valence is correlated, with the outer core of groups 1 to 12 and the filled d shell of groups 13 and 14. It isn't extrapolated to a complete basis.", "shared_terms": "Every method's value includes the same spin–orbit shift, from two-component X2C with Boettger's screening, in a split-valence basis, with 30% exact and 70% non-collinear Slater exchange, whose spin part is scaled where a transition metal's spin would otherwise change. In tests that scaling itself lowered a state by up to 0.14 eV (2% of an ionisation energy), and which states had it isn't recorded. The shift can also miss much of a degenerate level's lowering, which matters most in small radicals of heavy metals. Adiabatic values and thresholds are for 0 K, with the same unscaled zero-point energies. Vertical ones have none. An affinity is positive where the anion lies below the neutral.", "neutrals_whose_search_was_refined_in_PBE0-D3(BJ)_in_dft": ["HfH2", "HfH"]}, "checks_against_measurements": ["On 24 measured vertical ionisation energies of transition metals' compounds (d⁰ and d¹⁰ halides and oxides, metallocenes and two carbonyls), ωB97M-V is off by a mean of 0.22 eV (2.3%), which passes the limit of 5% that was set beforehand, as do its trends. It had no case like this one, so this counts as unchecked.", "On 23 measured adiabatic ionisation energies of transition metals' compounds (small oxides, carbonyls, Cp compounds and three monofluorides), ωB97M-V is off by a mean of 0.22 eV (2.9%), which passes the limit of 5% that was set beforehand, as do its trends. It had no case like this one, so this counts as unchecked.", "On 36 measured adiabatic electron affinities of transition metals' compounds (mostly oxides and carbonyls, with only two halides), ωB97M-V is off by a mean of 0.20 eV (9.8%), which passes the limit of 12% that was set beforehand, as do its trends. Its mean signed error is -5.6%, and its largest is 0.82 eV. Its differences between related molecules are 32% off, and 71 of the 72 that are clearly not zero have the right sign. The other methods' mean errors are PBE0-D3(BJ) 9.5% on 36, r²SCAN-D4 10.7% on 36, B2GP-PLYP-D3(BJ) 18.5% on 36, CCSD(T) 4.9% on 30.", "On 14 measured vertical detachment energies (two thirds of them of metal halides' closed-shell anions), ωB97M-V is off by a mean of 0.13 eV (2.7%), but that is too few to judge. It gave no value for 1 more. Its mean signed error is -2.0%, and its largest is 0.22 eV. Its differences between related molecules are 17% off, and 5 of the 5 that are clearly not zero have the right sign. The other methods' mean errors are PBE0-D3(BJ) 11.1% on 14, r²SCAN-D4 15.0% on 14, B2GP-PLYP-D3(BJ) 5.4% on 14, CCSD(T) 1.2% on 14.", "On 16 measured thresholds of dissociative ionisation (of halomethanes, three hydrides and three carbonyls), ωB97M-V is off by a mean of 0.25 eV (2.1%), which passes the limit of 3% that was set beforehand, as do its trends. It had no case like this one, so this counts as unchecked.", "Vertical affinities and the other thresholds have no check of their own."], "check_of_the_search": "120 of these molecules, of up to 25 atoms, were drawn at random and calculated again from other starts, with twice the search. Of 63 main-group ones, 59 kept their ionisation energies and adiabatic affinity within 0.05 eV (about 0.5% of an ionisation energy), and in 1 a value changed by over 0.2 eV or only one search found the ion. Of 57 with a transition metal, 54 kept their ionisation energies and adiabatic affinity within 0.05 eV (about 0.5% of an ionisation energy), and in none a value changed by over 0.2 eV or only one search found the ion.", "check_in_a_second_code": "Psi4 1.11 repeated ωB97M-V's single points for 56 small molecules drawn at random, from its own first guess and with no search for the electronic state. Of 99 adiabatic ionisation energies and affinities, 88 agree within 0.02 eV (about 0.2% of an ionisation energy, or 1% of an affinity), and 9 differ by over 0.1 eV. In 8 of those Psi4's total energies are the higher, as they would be if it stopped in a higher state. The median difference is 0.3 meV. ", "doubts": ["Some of these results are doubtful; see the notes after them."], "ionisation": {"vertical_ionisation_energy": {"eV": {"ωB97M-V": 7.31, "PBE0-D3(BJ)": 7.28, "r²SCAN-D4": 7.36, "B2GP-PLYP-D3(BJ)": 7.21, "CCSD(T)": 7.3}, "agreement": "They agree on its sign, and span 0.15 eV (2% of ωB97M-V's).", "of_which_eV": {"spin–orbit": 0.08}}, "adiabatic_ionisation_energy": {"eV": {"ωB97M-V": 7.07, "PBE0-D3(BJ)": 7.02, "r²SCAN-D4": 7.07, "B2GP-PLYP-D3(BJ)": 6.96, "CCSD(T)": 7.08}, "agreement": "They agree on its sign, and span 0.12 eV (2% of ωB97M-V's).", "of_which_eV": {"zero-point": 0.03, "spin–orbit": 0.06}}, "the_ion's_relaxation_from_the_neutral's_structure_in_ωB97M-V_eV": -0.25, "the_orbital_that_is_emptied_in_ωB97M-V": {"percent_on": {"Hf 5d": 50, "Hf 6s": 40, "beyond the free atoms' filled and partly filled shells": 8}, "rms_radius_Å": 1.7, "note": "One of the two states is a broken-symmetry singlet, which can make this orbital too local.", "without_that_electron_it_is_a": "doublet"}}, "attachment": {"vertical_electron_affinity": {"eV": {"ωB97M-V": 0.43, "PBE0-D3(BJ)": 0.53, "r²SCAN-D4": 0.6, "B2GP-PLYP-D3(BJ)": 0.42, "CCSD(T)": 0.56}, "agreement": "They agree on its sign, and span 0.18 eV (42% of ωB97M-V's).", "of_which_eV": {"spin–orbit": 0.09}}, "adiabatic_electron_affinity": {"eV": {"ωB97M-V": 0.54, "PBE0-D3(BJ)": 0.59, "r²SCAN-D4": 0.63, "B2GP-PLYP-D3(BJ)": 0.51, "CCSD(T)": 0.67}, "agreement": "They agree on its sign, and span 0.16 eV (30% of ωB97M-V's).", "of_which_eV": {"zero-point": 0.05, "spin–orbit": 0.09}}, "anion's_vertical_detachment_energy": {"eV": {"ωB97M-V": 0.63, "PBE0-D3(BJ)": 0.7, "r²SCAN-D4": 0.75, "B2GP-PLYP-D3(BJ)": 0.6, "CCSD(T)": 0.75}, "agreement": "They agree on its sign, and span 0.15 eV (24% of ωB97M-V's).", "of_which_eV": {"spin–orbit": 0.09}}, "the_ion's_relaxation_from_the_neutral's_structure_in_ωB97M-V_eV": -0.05, "the_extra_electron's_orbital_in_the_relaxed_anion_in_ωB97M-V": {"percent_on": {"Hf 5d": 90, "Hf 6s": 5, "beyond the free atoms' filled and partly filled shells": 5}, "rms_radius_Å": 1.6, "note": "One of the two states is a broken-symmetry singlet, which can make this orbital too local.", "without_that_electron_it_is_a": "singlet"}}, "breaking": {"a_threshold_is": "The least energy that an electron has to bring, for two parts at rest in their lowest forms. An ion can appear later than that, since no barrier or rate of breaking is calculated, and attachment happens only at the molecule's resonances, which aren't calculated either. A negative threshold means that the step gives out energy. To break a bond into neutrals or an ion pair, an electron usually has to excite the molecule first, which can take several eV more than the energy given. Only the breaks that are listed were calculated, and another, such as one within a ligand or the loss of H2 or HX, may need less.", "breaks": [{"parts": [{"species": "HfH", "name": "hafnium monohydride", "spins": {"HfH": "doublet", "HfH⁺": "singlet", "HfH⁻": "triplet"}, "in_ωB97M-V_eV": {"adiabatic ionisation energy": 6.77, "adiabatic electron affinity": 0.22}}, {"species": "H", "name": "hydrogen atom", "spins": {"H": "doublet", "H⁺": "singlet", "H⁻": "singlet"}, "in_ωB97M-V_eV": {"adiabatic ionisation energy": 13.45, "adiabatic electron affinity": 0.76}}], "thresholds": [{"bond dissociation energy at 0 K": "HfH2 → HfH + H", "eV": {"ωB97M-V": 2.89, "PBE0-D3(BJ)": 2.91, "r²SCAN-D4": 2.98, "B2GP-PLYP-D3(BJ)": 2.81, "CCSD(T)": 2.83}, "agreement": "They agree on its sign, and span 0.17 eV (6% of ωB97M-V's).", "of_which_eV": {"zero-point": -0.14, "spin–orbit": -0.16}}, {"dissociative ionisation": "e⁻ + HfH2 → HfH⁺ + H + 2 e⁻", "eV": {"ωB97M-V": 9.66, "PBE0-D3(BJ)": 9.66, "r²SCAN-D4": 9.76, "B2GP-PLYP-D3(BJ)": 9.56, "CCSD(T)": 9.69}, "agreement": "They agree on its sign, and span 0.20 eV (2% of ωB97M-V's).", "of_which_eV": {"zero-point": -0.13, "spin–orbit": -0.05}, "dissociation_energy_of_HfH2⁺_into_these_in_ωB97M-V_eV": 2.59}, {"dissociative ionisation": "e⁻ + HfH2 → HfH + H⁺ + 2 e⁻", "eV": {"ωB97M-V": 16.34, "PBE0-D3(BJ)": 16.55, "r²SCAN-D4": 16.58, "B2GP-PLYP-D3(BJ)": 16.39, "CCSD(T)": 16.44}, "agreement": "They agree on its sign, and span 0.24 eV (1% of ωB97M-V's).", "of_which_eV": {"zero-point": -0.14, "spin–orbit": -0.16}, "dissociation_energy_of_HfH2⁺_into_these_in_ωB97M-V_eV": 9.27}, {"dissociative attachment": "e⁻ + HfH2 → HfH⁻ + H", "eV": {"ωB97M-V": 2.67, "PBE0-D3(BJ)": 2.46, "r²SCAN-D4": 2.47, "B2GP-PLYP-D3(BJ)": 2.58, "CCSD(T)": 2.53}, "agreement": "They agree on its sign, and span 0.21 eV (8% of ωB97M-V's).", "of_which_eV": {"zero-point": -0.17, "spin–orbit": -0.16}, "dissociation_energy_of_HfH2⁻_into_these_in_ωB97M-V_eV": 3.21}, {"dissociative attachment": "e⁻ + HfH2 → HfH + H⁻", "eV": {"ωB97M-V": 2.13, "PBE0-D3(BJ)": 2.33, "r²SCAN-D4": 2.3, "B2GP-PLYP-D3(BJ)": 2.31, "CCSD(T)": 2.11}, "agreement": "They agree on its sign, and span 0.22 eV (10% of ωB97M-V's).", "of_which_eV": {"zero-point": -0.14, "spin–orbit": -0.16}, "dissociation_energy_of_HfH2⁻_into_these_in_ωB97M-V_eV": 2.66}, {"ion pair": "e⁻ + HfH2 → HfH⁺ + H⁻ + e⁻", "eV": {"ωB97M-V": 8.9, "PBE0-D3(BJ)": 9.08, "r²SCAN-D4": 9.08, "B2GP-PLYP-D3(BJ)": 9.05, "CCSD(T)": 8.97}, "agreement": "They agree on its sign, and span 0.18 eV (2% of ωB97M-V's).", "of_which_eV": {"zero-point": -0.13, "spin–orbit": -0.05}}]}], "notes": ["In ωB97M-V the lowest dissociative ionisation here is e⁻ + HfH2 → HfH⁺ + H + 2 e⁻, at 9.66 eV. It's the lowest in the other methods too.", "In ωB97M-V the lowest dissociative attachment here is e⁻ + HfH2 → HfH + H⁻, at 2.13 eV. It's the lowest in the other methods too."]}, "structures": [{"species": "HfH2", "spin": "singlet", "⟨S²⟩_in_ωB97M-V": 0.32, "spins_relaxed": ["singlet", "triplet"], "electronic_energies_of_other_low_spins_over_this_one_eV": {"triplet": {"ωB97M-V": 0.33, "PBE0-D3(BJ)": 0.16, "r²SCAN-D4": 0.12, "B2GP-PLYP-D3(BJ)": 0.23}}, "in_ωB97X-D3(BJ)": {"parts": [{"part": "Hf", "count": 1, "Hirshfeld_charge_e": 0.41, "Hirshfeld_spin": 0.0}, {"part": "H", "count": 2, "distances_Å": {"Hf–H": 1.85}, "Hirshfeld_charge_e": -0.21, "Hirshfeld_spin": 0.0}], "angles_degrees": {"H–Hf–H": [127]}, "zero_point_energy_eV": 0.245, "harmonic_wavenumbers_cm⁻¹": "589 1667 1696", "atoms_Å": "Hf 0.000 0.000 0.000; H 1.757 0.564 0.131; H -1.355 0.797 -0.974"}}, {"species": "HfH2⁺", "spin": "doublet", "⟨S²⟩_in_ωB97M-V": 0.75, "starts_relaxed": {"by the learned potential": 18, "by DFT": 7}, "in_ωB97X-D3(BJ)": {"parts": [{"part": "Hf", "count": 1, "Hirshfeld_charge_e": 1.2, "Hirshfeld_spin": 0.98}, {"part": "H", "count": 2, "distances_Å": {"Hf–H": 1.786}, "Hirshfeld_charge_e": -0.1, "Hirshfeld_spin": 0.01}], "angles_degrees": {"H–Hf–H": [104]}, "zero_point_energy_eV": 0.272, "harmonic_wavenumbers_cm⁻¹": "582 1893 1907", "atoms_Å": "Hf 0.000 0.000 0.000; H 1.587 0.815 -0.078; H -1.060 1.018 -1.014"}}, {"species": "HfH2⁻", "spin": "doublet", "⟨S²⟩_in_ωB97M-V": 0.76, "spins_relaxed": ["doublet", "quartet"], "starts_relaxed": {"by the learned potential": 36, "by DFT": 14}, "in_ωB97X-D3(BJ)": {"parts": [{"part": "Hf", "count": 1, "Hirshfeld_charge_e": -0.43, "Hirshfeld_spin": 0.99}, {"part": "H", "count": 2, "distances_Å": {"Hf–H": 1.946}, "Hirshfeld_charge_e": -0.28, "Hirshfeld_spin": 0.01}], "angles_degrees": {"H–Hf–H": [138]}, "zero_point_energy_eV": 0.194, "harmonic_wavenumbers_cm⁻¹": "340 1333 1448", "atoms_Å": "Hf 0.000 0.000 0.000; H 1.877 0.444 0.263; H -1.545 0.708 -0.949"}}], "notes_on_the_results": {"doubts": ["In ωB97M-V, HfH2 is a mixture of spins (⟨S²⟩ is 0.32, against 0.00 for a pure singlet), and no energy is corrected for that.", "In the reference determinant of B2GP-PLYP-D3(BJ), HfH2⁻ is a mixture of spins (⟨S²⟩ is 1.10, against 0.75 for a pure doublet), which makes B2GP-PLYP-D3(BJ) less sure.", "In ωB97M-V, HfH⁺ is a mixture of spins (⟨S²⟩ is 0.50, against 0.00 for a pure singlet), and no energy is corrected for that.", "In the reference determinant of B2GP-PLYP-D3(BJ), HfH2⁻ at the neutral's structure is a mixture of spins (⟨S²⟩ is 1.16, against 0.75 for a pure doublet), which makes B2GP-PLYP-D3(BJ) less sure.", "In ωB97M-V, HfH2 at the anion's structure is a mixture of spins (⟨S²⟩ is 0.38, against 0.00 for a pure singlet), and no energy is corrected for that."]}, "run_times": ["ωB97X-D3(BJ) relaxations of a neutral species, with its vibrations, and its single points in four functionals and with spin–orbit coupling, and its ions at that structure, its Hartree–Fock orbitals and its dipole in small fields, in PySCF, 3 runs (1 to 3 atoms): 6 to 302 s each on 4 vCPUs (AMD EPYC).", "CCSD(T) in a quadruple-zeta basis, in PySCF, 9 runs (1 to 3 atoms): 4 to 143 s each on 4 vCPUs (AMD EPYC, Intel Xeon).", "search over the ions' shapes, conformers and spins, with the learned potential OrbMol-v2 (3 atoms): 18 s on 4 vCPUs (AMD EPYC).", "ωB97X-D3(BJ) relaxations of a cation, with its vibrations, and its single points in four functionals and with spin–orbit coupling, in PySCF, 3 runs (1 to 3 atoms): 4 to 146 s each on 4 vCPUs (AMD EPYC).", "ωB97X-D3(BJ) relaxations of an anion, with its vibrations, and its single points in four functionals and with spin–orbit coupling, in PySCF, 3 runs (1 to 3 atoms): 4 to 299 s each on 4 vCPUs (AMD EPYC).", "a repeat of two charges' ωB97M-V single points, for the orbital between them, in PySCF, 3 runs (3 atoms): 24 to 47 s each on 4 vCPUs (AMD EPYC)."]}